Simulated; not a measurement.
{"formula": "Ti4Ta2C3S3", "space_group": "C2/c", "property": "orbital make-up of the electronic states", "method": {"name": "r²SCAN, with Löwdin's projections of the states", "program": "our DFT code", "known_error": "In our tests on 61 crystals, our DFT code and VASP agreed within 0.05 eV on a centre and 1 point on a share nine times in ten, but another choice of orbitals often changes a share by 10 to 60% of itself, and typically moves a centre by 0.1 eV, or by 0.3 for an early metal's d and 0.7 for a metal's p."}, "notes": ["Our DFT code projects the states on free atoms' orbitals, made orthogonal by Löwdin's method, and our own script averages over energy, so counts and shares are approximate.", "A shell's centre is the mean energy of the middle 80% of its filled states, over all its element's atoms, and its marks are the means around their 10% and 90% points. Its count includes its share of the bonds, so a formally empty shell has one too.", "Energies are from the Fermi level, and states are counted down to −17 eV. A shell may have gaps between its marks, so its centre is a mean and needn't be a level. Weight in a distant band can pull a mark far out, and the centre too.", "Densities of states are of both spins, and are converged to about 5%, except beside narrow peaks and in dips. Those at the Fermi level are averaged over about 0.1 eV, so beside a steep edge they take in its tail.", "The rest of the states lies in shells that aren't named, such as most elements' outer s, or in no orbital, as between the atoms. Most metals' empty p shells aren't projected on, so their neighbours' counts and shares take in part of that weight.", "These states are calculated without spin–orbit coupling, which would split Ta 5d."], "structure": {"cell": {"a": 9.736, "b": 5.623, "c": 11.722, "beta": 106.08}, "sites": [["Ti", "8f", 0.1158, 0.0791, 0.0976], ["Ti", "8f", 0.2154, 0.0855, 0.4023], ["Ta", "8f", 0.0532, 0.4148, 0.904], ["C", "4c", 0.25, 0.25, 0], ["C", "8f", 0.084, 0.2479, 0.5], ["S", "4e", 0, 0.9217, 0.25], ["S", "8f", 0.1692, 0.4142, 0.2501]], "relaxed_in": "r²SCAN", "starting_structure": "a calculated one from the Open Quantum Materials Database"}, "values": {"filled_shells": {"Ti 3d": {"electrons_per_atom": 2.9, "centre_eV": -3.33, "lower_mark_eV": -8.3, "upper_mark_eV": -0.5}, "Ta 5d": {"electrons_per_atom": 3.9, "centre_eV": -4.4, "lower_mark_eV": null, "upper_mark_eV": -1.0}, "C 2p": {"electrons_per_atom": 3.4, "centre_eV": -4.38, "lower_mark_eV": -6.2, "upper_mark_eV": -3.3}, "S 3p": {"electrons_per_atom": 4.6, "centre_eV": -5.59, "lower_mark_eV": -7.5, "upper_mark_eV": -3.3}}, "states_at_the_fermi_level_per_eV_per_atom": 0.37, "mean_states_per_eV_per_atom_in_ranges_from_the_fermi_level": {"−1.5 to 0 eV": 0.29, "−0.3 to 0 eV": 0.35, "0 to 0.3 eV": 0.38, "0 to 1.5 eV": 0.59}, "shares_at_the_fermi_level_percent": {"Ti 3d": 67, "Ta 5d": 20, "S 3p": 6, "C 2p": 4, "the rest": 4}, "states_at_the_fermi_level_per_eV_per_atom_of_its_element": {"Ti 3d": 0.75, "Ta 5d": 0.44, "C 2p": 0.056, "S 3p": 0.082}}, "ground_state": {"method": "r²SCAN", "program": "our DFT code", "energy_above_hull_meV_per_atom": 0, "magnetic_order": "none"}, "notes_on_the_results": {"notes": ["Part of Ta 5d lies far down, among the s bands, which pull its lower mark down to −10.4 eV, so that isn't given as a value.", "Within 1.5 eV of the Fermi level the density of states, per eV and atom and averaged over about 0.1 eV, is highest (0.99) at the upper end of that range. Within 1.5 eV of the Fermi level it is lowest (0.16) at −0.55 eV."]}, "run_times": {"this_property": ["Our DFT code, r²SCAN single point with density of states (24 atoms, 8×8×8 k-mesh, 14×14×14 k-mesh for the density of states): 5.2 min on 16 vCPUs (AMD EPYC)."]}}